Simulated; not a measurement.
{"formula": "Zr3Zn3N", "space_group": "Fd-3m", "property": "dilute substitutional solute", "of": {"solute": "O", "on_the_site_of": "N"}, "method": {"name": "r²SCAN supercell, relaxed in a fixed cell and corrected for its strain", "program": "dft", "known_error": "In pure non-magnetic metals, plain r²SCAN missed 22 measured heats of solution by 0.13 eV on average and up to 0.5, 32 changes of volume by 0.6 Å³ and up to 3.8, with transition metals' the worst, and 18 bindings with a vacancy by 0.07 eV and up to 0.2, and all three heats at saturation were 0.3 to 0.7 eV too high; no compound was checked."}, "notes": ["One atom of O took the place of one of N in a supercell of 56 atoms that repeats every 8.5 Å, and the atoms were relaxed in the fixed cell."], "values": {"replaces": "N", "heat_of_solution_from_its_element_eV": -5.55, "chemical_potential_of_the_replaced_atom_for_that_heat_from_its_element_eV": -3.9, "heat_of_solution_at_saturation_eV": 0.02, "change_of_volume_Å3_per_solute_atom": 0.2}, "structure": {"origin_choice": 2, "cell": {"a": 12.081}, "sites": [["Zr", "48f", 0.4377, 0.125, 0.125], ["Zn", "16c", 0, 0, 0], ["Zn", "32e", 0.2051, 0.2051, 0.2051], ["N", "16d", 0.5, 0.5, 0.5]], "relaxed_in": "r²SCAN", "starting_structure": "a calculated one from the Materials Project"}, "ground_state": {"method": "r²SCAN", "program": "dft", "energy_above_hull_meV_per_atom": 0, "magnetic_order": "none"}, "notes_on_the_results": {"notes": ["Its heat of solution on N is −5.55 eV, counted from O₂ molecules, so dissolving it gives off heat. That is for the growth of the host that favours the solute most, with a chemical potential, counted from the element at 0 K, of −3.90 eV for N, in equilibrium with solid ZrZn₂ from the Materials Project and solid Zr₃ZnN from the Materials Project. At saturation the heat on N is 0.02 eV, with chemical potentials, counted from the elements at 0 K, of −5.57 eV for O and −3.90 eV for N, in equilibrium with solid ZrZn₂ from the Materials Project, solid Zr₃ZnN from the Materials Project and solid ZrO (structure by analogy). That heat depends on how stable solid ZrO really is, for which only a predicted structure was used. With little or no cost even then, it may dissolve far beyond the dilute limit, or form a compound that isn't listed. The other elements' sites weren't calculated, and may be cheaper.", "Relaxing moves the nearest atoms: 6 Zr by 0.02 Å outwards. The O stays on the site, and as nearest neighbours has 6 Zr at 2.29 Å. By the cell's stress and the host's bulk modulus, each atom of O would hardly change the crystal's volume, by 0.2 Å³. This state has no moments, and no run started with one on the solute.", "No site between the atoms was calculated. The cell was relaxed again after the O had been pushed 0.3 Å off its place, so that no symmetry could hold it. That gained no more than 0.02 eV. A lower form may still have been missed. Zero-point motion and the entropy of vibrations are left out."]}, "run_times": {"this_property": ["Choice of a supercell: 2 s on 16 vCPUs (AMD EPYC).", "r²SCAN single point, 3 runs (28 atoms, 400 k-points): 23 to 24 s each on 16 vCPUs (AMD EPYC), summing to 71 s.", "r²SCAN relaxation in a fixed cell, 3 runs (56 atoms, 25 k-points): from 22 s (3 steps) to 65 s (5 steps) on 16 vCPUs (AMD EPYC), summing to 1.9 min.", "r²SCAN single point, 2 runs (56 atoms): 88 s (25 k-points, spin-polarised) and 1.9 min (200 k-points) on 16 vCPUs (AMD EPYC).", "Together these used 1.8 vCPU-hours.", "Its runs, timed or not, include those on the perfect crystal, but not any shared ones behind its elements' energies and its competing phases."]}}